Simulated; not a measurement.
{"formula": "TlPb2InBr6", "space_group": "R3", "property": "relaxed structure and formation energy", "method": {"name": "r²SCAN+rVV10", "program": "dft"}, "notes": ["A learned potential took the relaxation's first steps, and DFT finished it. No distortion of lower symmetry was looked for, except any that an order of spins or orbitals brings, so the crystal may be unstable against one.", "The values with spin–orbit coupling rest on a further run, with no atom moved. All the others leave it out. In our tests on four compounds of Pb, formation energies lay 0.12 eV per atom below measured enthalpies on average without the coupling, and 0.03 below with it.", "The hull is built from a list of measured and predicted phases of these elements, in the same method. Most of those were relaxed by a learned potential and then loosely by DFT, which in a few left the potential's cell as it was.", "Without spin–orbit coupling, which lowers free atoms of Tl, Pb, Bi and Po, the cohesive energy is too high.", "A label such as Pb1 counts that element's sites, in the structure's order.", "The formation energy is relative to hcp Tl, fcc Pb, fcc In and solid Br₂.", "Our list of phases has no other structure of this formula, so none was compared.", "Without spin–orbit coupling, the gap in r²SCAN+rVV10 of a halide of Tl or Pb is typically about 10% too narrow.", "With spin–orbit coupling a gap in r²SCAN+rVV10 is usually too narrow, so it needn't be nearer the real one than the gap without."], "caution": "Some of these results are doubtful; see the notes after them.", "values": {"formation_energy_eV_per_atom": -0.921, "energy_above_hull_meV_per_atom": 68, "cohesive_energy_eV_per_atom": 2.93, "band_gap_eV": 2.89, "gap_is_direct": false, "least_direct_gap_eV": 3.04, "density_g_per_cm3": 5.5, "volume_Å3_per_atom": 36.61, "magnetic_order": "none", "formation_energy_with_spin_orbit_eV_per_atom": -0.846, "band_gap_with_spin_orbit_eV": 1.88, "least_direct_gap_with_spin_orbit_eV": 2.1, "dimensions_of_bonding": 3, "is_polar": true, "nearest_neighbours_Å": {"Pb–Br": 2.96, "In–Br": 3.28, "Tl–Br": 3.31}, "neighbours": {"Tl": "6 Br (3 at 3.31 and 3 at 3.37 Å)", "Pb1": "6 Br (3 at 2.96 and 3 at 3.06 Å) [PbBr₆ octahedron, angles 81 to 106°]", "Pb2": "6 Br (3 at 2.97 and 3 at 3.04 Å) [PbBr₆ octahedron, angles 82 to 104°]", "In": "6 Br (3 at 3.28 and 3 at 3.33 Å)", "Br1": "2 Pb at 2.96 and 3.04 Å, 1 In at 3.33 Å and 1 Tl at 3.37 Å", "Br2": "2 Pb at 2.97 and 3.06 Å, 1 In at 3.28 Å and 1 Tl at 3.31 Å"}, "lowest_mixture_of_other_formulas": [{"formula": "TlPb2Br5", "space_group": "P2_1/c", "share_of_atoms": 0.8, "formation_energy_eV_per_atom": -1.051, "structure_is_from": "the Materials Project"}, {"formula": "InBr", "space_group": "Cmcm", "share_of_atoms": 0.2, "formation_energy_eV_per_atom": -0.741, "structure_is_from": "the Materials Project"}], "energy_above_that_mixture_meV_per_atom": 68}, "structure": {"cell": {"a": 8.247, "c": 18.648}, "sites": [["Tl", "3a", 0, 0, 0], ["Pb", "3a", 0, 0, 0.23], ["Pb", "3a", 0, 0, 0.7293], ["In", "3a", 0, 0, 0.5012], ["Br", "9b", 0.0777, 0.7115, 0.7977], ["Br", "9b", 0.0768, 0.3732, 0.2939]], "relaxed_in": "r²SCAN+rVV10", "before_relaxation": {"source": "a calculated one from the Alexandria database", "space_group": "R3", "cell": {"a": 8.132, "c": 20.817}, "sites": [["Tl", "3a", 0, 0, 0], ["Pb", "3a", 0, 0, 0.2081], ["Pb", "3a", 0, 0, 0.7092], ["In", "3a", 0, 0, 0.5024], ["Br", "9b", 0.0691, 0.7175, 0.7833], ["Br", "9b", 0.0716, 0.354, 0.2824]]}}, "notes_on_the_results": {"notes": ["The crystal's relaxation moved far from the starting structure.", "Through its 6 Br, Tl shares a face with 1 Pb, edges with 3 Pb, and corners with 3 Pb and 6 In. Through its 6 Br, Pb1 shares a face with 1 Tl, edges with 3 In, and corners with 3 Tl and 6 Pb (Pb–Br–Pb 141 to 143°). Through its 6 Br, Pb2 shares a face with 1 In, edges with 3 Tl, and corners with 6 Pb (Pb–Br–Pb 141 to 143°) and 3 In. Through its 6 Br, In shares a face with 1 Pb, edges with 3 Pb, and corners with 6 Tl and 3 Pb.", "No moments survive from a start with parallel spins.", "The band gap is indirect, from the zone-boundary point k = (0, 0, 1.5) to a point near k = (0.15, 0.15, 0.06). The least direct gap lies at a point near k = (0.28, 0.01, 1.18). Here k is in the reciprocal axes of the conventional cell."], "on_the_method": {"known_error": "On compounds with a large volume per atom in our tests, it missed measured formation enthalpies by 0.06 eV per atom and volumes by 1.7% on average. Its competing phases and elements may have used any of our builds. Put on one zero, their energies agreed within 0.13 meV per atom in nine of ten, but about one magnetic run in fifty ended in another state."}}, "run_times": {"relaxation_and_ground_state": ["The learned potential PET-MAD, first guess at the structure, which DFT may not use (10 atoms): 18 s on 4 vCPUs (Intel Xeon).", "r²SCAN+rVV10 single point, 2 runs (10 atoms, 3×3×3 k-mesh): 12 s and 20 s (spin-polarised) on 4 vCPUs (Intel Xeon).", "r²SCAN+rVV10 relaxation, 2 runs (10 atoms, 3×3×3 k-mesh): 13 s (2 steps) and 36 s (9 steps) on 4 vCPUs (Intel Xeon).", "r²SCAN+rVV10 relaxation (10 atoms, 5×5×5 k-mesh, 2 steps): 9 s on 16 vCPUs (Intel Xeon).", "r²SCAN+rVV10 single point with band energies, 2 runs (10 atoms, 3×3×3 k-mesh): 11 s (bands at 48 k-points) and 11 s (bands at 49 k-points) on 16 vCPUs (Intel Xeon).", "r²SCAN+rVV10 single point with band energies (10 atoms, 3×3×3 k-mesh, bands at 15 k-points): 16 s on 4 vCPUs (Intel Xeon).", "r²SCAN+rVV10+SOC single point with band energies, 2 runs (10 atoms, 3×3×3 k-mesh): 11 s (bands at 11 k-points) and 17 s (with a search for the band edges over many further k-points) on 16 vCPUs (Intel Xeon).", "Together these used 23 vCPU-minutes."]}}